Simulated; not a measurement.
{"formula": "YCoB4", "space_group": "Pbam", "property": "altermagnetism and spin splitting", "method": {"name": "r²SCAN", "program": "dft", "known_error": "Its classing of a given order agreed with a second analysis for all 137 antiferromagnets in our tests, so it is as sure as the calculated order and structure."}, "notes": ["The remaining notes are on the crystal's structure and ground state.", "r²SCAN can give a metal moments that are too large, or that the real one lacks, and can choose the wrong order."], "structure": {"cell": {"a": 5.889, "b": 11.409, "c": 3.395}, "sites": [["Y", "4g", 0.1263, 0.1507, 0], ["Co", "4g", 0.1326, 0.4118, 0], ["B", "4h", 0.0233, 0.6902, 0.5], ["B", "4h", 0.1123, 0.5463, 0.5], ["B", "4h", 0.1392, 0.9674, 0.5], ["B", "4h", 0.2182, 0.8162, 0.5]], "relaxed_in": "r²SCAN", "starting_structure": "a calculated one from the Materials Project"}, "values": {"is_altermagnet": false, "largest_spin_moment_within_a_sphere_μB": 0.94, "best_other_order_less_best_altermagnet_meV_per_magnetic_atom": -38}, "ground_state": {"method": "r²SCAN", "program": "dft", "energy_above_hull_meV_per_atom": 0, "magnetic_order": "antiferromagnetic"}, "notes_on_the_results": {"notes": ["In the calculated order, spins are parallel out to 2.55 Å, and opposed in all of the Co–Co pairs at 3.39 Å and in all at 4.24 Å. The real crystal's pattern can be another.", "It isn't an altermagnet, since a translation takes one spin's atoms to the other's, which makes the two spins' bands the same at every k-point. Of the orders that were searched, the best altermagnet lies 38 meV per Co higher. That compares the best order of each sort on the structure and k-points of the search's rougher runs, and so leaves out what each gains by relaxing."]}}